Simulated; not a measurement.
{"material": "amorphous As₃₄Ge₂₉Se₃₇", "family": "infrared chalcogenide glasses", "design": {"base": "As", "second": "Ge", "second_percent": 29, "third": "Se", "third_percent": 37, "fourth": null, "fourth_percent": 0}, "nominal_atomic_percent": {"As": 34.0, "Ge": 29.0, "Se": 37.0}, "method": "One cell of this glass, which learned potentials quenched from the melt and DFT then relaxed. One cell's values scatter about the glass's. The melts were cooled under a load, which was chosen to bring six trial glasses near their measured densities. So fast a quench leaves more disorder than a real glass has, and the composition may really crystallise or unmix. VASP then calculated the cells in r²SCAN+rVV10 at one k-point, without spin. A cell counts as relaxed if no force is over 0.15 eV/Å. A learned potential proposes how the ions follow a strain or a field, and directions in which it slides are pinned. That can leave one cell's modulus a fifth too high. The moduli are Voigt's averages, an upper bound. Neighbours are counted within 0.4 Å of the sum of their covalent radii but not across four-membered rings, and their means are over the atoms. The mean bond length averages each kind of bond's median. The formation energy is from the elements' crystals and molecules, whose runs had their own cutoff and k-meshes, with no correction. The electrons' responses are plain r²SCAN's. The spectrum is of independent electrons on a finer mesh, with the empty bands raised by HSE06's shift. Tauc's line is fitted where α is 100,000 to 400,000 per cm. The index is at 1550 nm, from that spectrum alone. The index leaves out the defects' absorption, below the Tauc gap or under 0.25 eV in r²SCAN. A nearly gapless cell's index can be a fifth from the others'.", "check_against_measurements": {"summary": "Against measurements on chalcogenide films and glasses, this method's mean error, and its root-mean-square error in a change, were: density 3% low and 4% (32 cases, and 1 with no value); Young's modulus 14% low and 20% (32 cases); index 7% high and 11% (18 cases); dielectric constant κ 4% high and 24% (8 cases, and 2 with no value); Tauc gap 22% low and 29% (27 cases). Over amorphous materials of all sorts, they were 1% high and 2% for 50 bond lengths, and 1% high and 13% for 53 coordination numbers. Between like materials the Tauc gap did no better than predicting no change. There were too few cases to judge dielectric constant κ. No formation energy or thermal conductivity was compared.", "properties": {"density": {"bar": "met", "least_change_taken_as_resolved": "10%"}, "Young's modulus": {"bar": "missed, with an error in a change of 20%, against a bar of 13% and 44% for predicting no change", "least_change_taken_as_resolved": "22%"}, "refractive index": {"bar": "missed, with an error in a change of 11%, against a bar of 3.5% and 22% for predicting no change", "least_change_taken_as_resolved": "13%"}, "mean bond length": {"bar": "missed, with an error in a change of 2.7% among films, against a bar of 2% and 22% for predicting no change", "least_change_taken_as_resolved": "4%"}, "mean coordination number": {"bar": "missed, with an error in a change of 13% (15% among films), against a bar of 10% and 69% for predicting no change", "least_change_taken_as_resolved": "17%"}}, "failed": {"Tauc gap, between like materials": "an error in a change of 29%, against a bar of 9% and 24% for predicting no change"}}, "atoms_in_the_cell": {"As": 34, "Ge": 29, "Se": 37}, "density_g_per_cm3": 4.655, "youngs_modulus_gpa": 32.121, "mean_coordination": 2.9, "mean_bond_length_angstrom": 2.445, "formation_energy_ev_per_atom": -0.054, "bulk_modulus_gpa": 21.952, "shear_modulus_gpa": 12.786, "failures": [], "structure_from_the_learned_potential": {"cubic_cell_side_angstrom": 13.836, "positions_angstrom": {"As": [[11.322, 3.399, 6.56], [11.623, 5.737, 3.643], [2.553, 6.35, 6.137], [13.173, 7.099, 2.259], [4.015, 10.943, 7.065], [2.44, 3.809, 11.058], [9.01, 4.346, 6.656], [4.334, 8.146, 1.293], [3.873, 1.816, 10.891], [0.54, 12.243, 1.663], [5.881, 0.098, 8.04], [13.336, 2.421, 2.25], [6.409, 9.214, 0.384], [12.697, 0.828, 4.093], [7.502, 6.444, 11.119], [9.834, 7.26, 4.385], [6.11, 4.69, 10.053], [7.085, 11.604, 5.643], [10.011, 3.962, 2.875], [4.154, 5.517, 11.386], [7.19, 2.841, 1.961], [8.684, 11.862, 7.554], [3.052, 10.39, 1.25], [10.67, 10.383, 7.156], [7.409, 9.175, 5.979], [4.358, 12.219, 9.171], [2.197, 9.631, 8.092], [12.714, 5.256, 5.766], [8.445, 5.174, 4.407], [2.096, 13.15, 9.788], [8.123, 11.741, 3.4], [11.208, 10.651, 3.362], [9.381, 5.451, 9.826], [6.148, 2.635, 11.411]], "Ge": [[5.191, 11.32, 0.624], [12.17, 11.844, 8.524], [7.124, 0.706, 10.094], [2.215, 4.059, 8.637], [7.018, 12.356, 11.315], [10.18, 10.724, 11.657], [11.986, 1.549, 0.365], [5.811, 9.434, 7.836], [11.462, 6.501, 10.604], [7.353, 9.452, 2.636], [12.219, 12.8, 2.575], [3.068, 8.918, 13.184], [9.592, 0.35, 7.497], [3.171, 7.741, 9.985], [0.976, 0.74, 1.157], [4.202, 1.763, 8.379], [0.869, 11.707, 8.218], [1.414, 8.565, 6.018], [10.717, 2.207, 4.52], [7.335, 10.699, 9.429], [6.55, 3.905, 13.623], [13.479, 9.112, 11.962], [6.112, 12.843, 2.406], [13.16, 9.127, 3.807], [3.759, 1.853, 3.064], [12.444, 4.356, 12.54], [2.078, 0.732, 7.809], [13.078, 12.245, 13.172], [1.149, 4.847, 4.711]], "Se": [[6.741, 0.762, 0.903], [0.54, 2.513, 7.944], [4.439, 4.958, 13.739], [4.434, 9.362, 11.331], [1.2, 6.104, 8.086], [5.291, 3.653, 3.213], [12.854, 8.501, 6.132], [4.582, 13.655, 4.078], [1.576, 9.935, 4.1], [4.971, 12.655, 12.467], [1.989, 2.512, 4.547], [1.119, 7.533, 12.981], [5.118, 7.272, 8.444], [11.958, 0.231, 7.608], [12.62, 8.467, 9.829], [12.867, 4.619, 10.197], [11.2, 12.562, 10.592], [0.052, 0.863, 12.742], [9.109, 9.256, 10.127], [11.503, 9.648, 13.317], [5.828, 8.565, 4.28], [0.424, 4.137, 0.035], [10.63, 2.802, 12.813], [11.408, 11.848, 5.411], [1.455, 6.069, 2.671], [8.538, 11.767, 13.021], [9.272, 6.527, 7.696], [9.125, 7.887, 2.192], [11.485, 6.497, 12.971], [3.21, 1.396, 0.793], [9.138, 1.699, 9.393], [4.229, 3.88, 7.356], [10.645, 13.534, 0.938], [1.353, 12.971, 6.203], [8.728, 1.128, 5.392], [8.278, 5.418, 13.154], [0.879, 11.04, 11.647]]}}, "structure_relaxed_by_dft": {"cubic_cell_side_angstrom": 13.929, "positions_angstrom": {"As": [[11.444, 3.434, 6.312], [11.771, 5.724, 3.156], [2.543, 6.361, 6.077], [13.349, 7.399, 2.253], [4.043, 10.935, 7.123], [2.468, 3.755, 11.11], [9.185, 4.402, 6.671], [4.447, 8.313, 1.245], [3.766, 1.709, 10.753], [0.593, 12.334, 1.735], [5.841, 0.071, 7.931], [13.371, 2.408, 2.281], [6.514, 9.451, 0.375], [12.62, 0.81, 4.13], [7.519, 6.485, 11.009], [10.091, 7.218, 4.231], [6.176, 4.444, 10.286], [7.157, 11.584, 5.762], [9.433, 3.684, 2.884], [4.265, 5.4, 11.507], [7.101, 3.182, 2.097], [8.735, 11.842, 7.68], [3.142, 10.55, 1.257], [10.756, 10.41, 7.222], [7.468, 9.142, 6.019], [4.394, 12.296, 9.169], [2.232, 9.629, 8.182], [12.69, 5.347, 5.422], [8.467, 5.33, 4.472], [2.116, 13.173, 9.783], [8.18, 11.867, 3.51], [11.323, 10.703, 3.388], [9.545, 5.452, 9.961], [6.006, 2.323, 11.603]], "Ge": [[5.286, 11.571, 0.663], [12.275, 11.867, 8.584], [7.003, 0.679, 10.037], [2.196, 4.106, 8.695], [7.023, 12.468, 11.319], [10.238, 10.81, 11.786], [12.068, 1.542, 0.363], [5.862, 9.408, 7.904], [11.591, 6.555, 10.782], [7.404, 9.603, 2.673], [12.315, 12.868, 2.595], [3.163, 9.109, 13.24], [9.631, 0.237, 7.62], [3.243, 7.664, 10.121], [1.012, 0.757, 1.248], [4.142, 1.724, 8.268], [0.875, 11.706, 8.228], [1.479, 8.624, 6.062], [10.537, 2.076, 4.479], [7.349, 10.678, 9.557], [7.046, 4.209, 13.506], [13.576, 9.188, 12.115], [6.182, 13.066, 2.525], [13.309, 9.262, 3.915], [3.763, 1.871, 3.256], [12.643, 4.35, 12.642], [1.991, 0.692, 7.794], [13.226, 12.298, 13.348], [1.11, 4.942, 4.611]], "Se": [[6.951, 0.986, 1.149], [0.504, 2.52, 8.084], [4.669, 4.894, 13.828], [4.501, 9.413, 11.318], [1.161, 6.123, 8.036], [5.351, 3.565, 3.747], [13.004, 8.546, 6.206], [4.544, 13.703, 4.18], [1.614, 10.119, 4.215], [5.026, 12.839, 12.568], [1.864, 2.512, 4.578], [1.258, 7.663, 13.068], [5.071, 7.271, 8.424], [12.006, 0.18, 7.672], [12.723, 8.522, 9.972], [12.963, 4.666, 10.27], [11.285, 12.597, 10.639], [0.106, 0.778, 12.893], [9.139, 9.276, 10.308], [11.518, 9.634, 13.427], [5.859, 8.671, 4.288], [0.516, 3.974, 0.018], [10.745, 2.867, 12.907], [11.431, 11.918, 5.454], [1.464, 6.202, 2.594], [8.614, 12.037, 13.028], [9.609, 6.504, 7.797], [9.15, 8.015, 2.172], [11.768, 6.498, 13.145], [3.26, 1.519, 0.955], [9.116, 1.59, 9.486], [4.167, 3.891, 7.341], [10.713, 13.632, 0.97], [1.275, 13.008, 6.2], [8.659, 1.018, 5.573], [8.131, 6.406, 13.298], [0.872, 11.145, 11.745]]}}, "run_times": ["melt and quench on a learned NEP in LAMMPS, and an anneal on PET-MAD-S 1.6, 6 runs (100 atoms): 1,154 to 1,703 s each on 4 vCPUs (AMD EPYC).", "r²SCAN+rVV10 relaxation in VASP, 6 runs (100 atoms): 300 to 1,896 s each on 16 vCPUs (AMD EPYC, Intel Xeon).", "r²SCAN response to a field in VASP, 4 runs (100 atoms): 2,286 to 3,455 s each on 16 vCPUs (AMD EPYC).", "r²SCAN+rVV10 force constants in VASP, 3 runs (100 atoms): 553 to 677 s each on 16 vCPUs (AMD EPYC).", "r²SCAN+rVV10 elastic constants in VASP, 6 runs (100 atoms): 897 to 1,231 s each on 16 vCPUs (AMD EPYC).", "HSE06 levels in VASP, 4 runs (100 atoms): 197 to 339 s each on 16 vCPUs (AMD EPYC, Intel Xeon).", "r²SCAN optical spectrum in VASP, 4 runs (100 atoms): 391 to 739 s each on 16 vCPUs (AMD EPYC, Intel Xeon).", "r²SCAN+rVV10 force constants in VASP, with no result: 366 s on 16 vCPUs (AMD EPYC)."]}